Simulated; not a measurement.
{"formula": "AgGaSe2", "space_group": "I-42d", "property": "effective masses", "method": {"name": "r²SCAN without spin–orbit coupling or phonons, as the bare bands' conductivity masses, averaged over each edge's carriers at 300 K", "program": "The DFT code and BoltzTraP2 26.3.1", "known_error": "In our tests against HSE06 with spin–orbit coupling, r²SCAN's mean masses were 8% off for the electrons of 12 semiconductors and 13% off for the holes of nine, which were mostly too light."}, "notes": ["A carrier's mass is the harmonic mean over directions.", "The distance to the next band is the least at one k-point, among the states within 0.1 eV of the edge.", "The remaining notes are on the crystal's structure and ground state.", "r²SCAN puts Cu's and Ag's filled d levels too high, so such a compound's gap is typically 0.6 to 1.1 eV too narrow, and can close."], "structure": {"cell": {"a": 6.016, "c": 10.995}, "sites": [["Ag", "4a", 0, 0, 0], ["Ga", "4b", 0, 0, 0.5], ["Se", "8d", 0.2823, 0.25, 0.125]], "relaxed_in": "r²SCAN", "starting_structure": "a measured one from the Crystallography Open Database"}, "values": {"electron_mass_mₑ": 0.11, "electron_masses_by_direction_mₑ": {"in the ab plane": 0.12, "along c": 0.1}, "electron_density_of_states_mass_mₑ": 0.1, "effective_density_of_conduction_states_at_300_K_per_cm3": 8.4e+17, "conduction_bottom_at": "Γ", "distance_to_the_next_conduction_band_eV": 1.88, "hole_mass_mₑ": 0.58, "hole_masses_by_direction_mₑ": {"in the ab plane": 0.88, "along c": 0.35}, "hole_density_of_states_mass_mₑ": 0.69, "effective_density_of_valence_states_at_300_K_per_cm3": 1.4e+19, "valence_top_at": "Γ", "distance_to_the_next_valence_band_eV": 0.19}, "ground_state": {"method": "r²SCAN", "program": "dft", "energy_above_hull_meV_per_atom": 0, "magnetic_order": "none"}, "run_times": {"this_property": ["r²SCAN single point with band energies, 3 runs (8 atoms, 5×5×5 k-mesh): from 18 s (bands at 30 k-points) to 32 s (bands at 122 k-points) on 4 vCPUs, summing to 81 s.", "r²SCAN single point with band energies, 3 runs (8 atoms, 5×5×5 k-mesh): from 23 s to 38 s (both of those: bands at 320 k-points) on 16 vCPUs (Intel Xeon), summing to 85 s.", "BoltzTraP2, band interpolation and Boltzmann transport (8 atoms, 4 bands, 484 irreducible k-points): 21 s on 4 vCPUs (AMD EPYC).", "Together these used 29 vCPU-minutes."]}}